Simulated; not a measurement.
{"formula": "NbN", "space_group": "Fm-3m", "property": "core-level shift in X-ray photoemission", "of": {"line": "Nb 3d", "reference": "niobium, in space group 229"}, "method": {"name": "r²SCAN without spin–orbit coupling, with a core electron lifted to the Fermi level on one atom in a supercell of 32 atoms, and the valence electrons relaxed (ΔSCF). Our own script subtracts the reference crystal's result", "program": "VASP 6.6.1", "known_error": "In our tests on 43 lines of metals it missed the measured shifts by 0.3 eV on average, and Pd's and Pt's in intermetallics were about 0.6 too high."}, "notes": ["A positive shift is a higher binding energy than the reference's. The initial-state part is from the level's depth in the ground state, and the screening part is positive where the hole is screened less well than in the reference. Satellites, vibrations and surfaces are left out.", "The level's depth is from the crystal's own cell, and the screening part from two runs of the supercell with the same settings, with the hole and without. There the hole's atom is a species of its own, and the others may have softer PAW files.", "The reference was calculated at its measured structure.", "The remaining notes are on the crystal's structure and ground state.", "A real form can lie above another if it is made at high pressure or temperature. DFT can also misrank two forms, as r²SCAN puts rutile above anatase, and hcp Co above bcc."], "caution": "The crystal's structure or ground state is in some doubt; see the notes after the results.", "structure": {"cell": {"a": 4.411}, "sites": [["Nb", "4a", 0, 0, 0], ["N", "4b", 0.5, 0.5, 0.5]], "relaxed_in": "r²SCAN", "starting_structure": "a measured one from the Crystallography Open Database"}, "values": {"binding_energy_from_the_fermi_level_eV": 204.28, "binding_energy_shift_eV": 1.98, "initial_state_part_eV": 2.31, "screening_part_eV": -0.33, "counted_from": "the Fermi level", "reference_counted_from": "the Fermi level"}, "ground_state": {"method": "r²SCAN", "program": "our DFT code", "energy_above_hull_meV_per_atom": 231, "magnetic_order": "none"}, "notes_on_the_results": {"notes": ["The remaining notes are on the crystal's structure and ground state.", "The crystal lies 231 meV per atom above another structure of this formula, one built by analogy with a form of TaN, in space group P-62m.", "Another structure of this formula, one from the Materials Project in space group P-6m2, lies 225 meV per atom below the crystal."]}, "run_times": {"this_property": ["VASP, r²SCAN ground state with its core levels, 2 runs: 19 s (1 atom, 23×23×23 k-mesh) and 24 s (2 atoms, 21×21×21 k-mesh) on 16 vCPUs (AMD EPYC).", "VASP, r²SCAN ΔSCF core-level binding energy from a ground state and a core-hole run, 2 runs (4×4×4 k-mesh): 2.1 min (32 atoms) and 7.2 min (27 atoms) on 16 vCPUs (AMD EPYC).", "Together these used 2.7 vCPU-hours.", "Its runs, timed or not, include those on its reference."]}}